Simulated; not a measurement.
{"material": "amorphous SiO₂/largely crystalline HfO₂ with an oxide layer of Rb", "family": "dipole layers between amorphous silica and largely crystalline hafnia", "design": {"dopant": "Rb", "codopant": null, "share": 50}, "added_cations_1e14_per_cm2": {"Rb": 7.26}, "method": "Learned potentials made this structure. NEP89 quenched the two films, and PET-MAD relaxed them, and then, with every mass set to 25 u, melted the middle of the stack at 5000 K, held it at 3200 K for 4.5 ps, cooled it to 1400 K in 9 ps and then to 100 K, and relaxed it. r²SCAN at 500 eV (PAW, Γ point, dipole correction) then relaxed it for up to 12 steps, towards 0.12 eV/Å. Atoms tagged 0 stayed where the potentials put them, and those tagged 2 moved as one body. The undoped stacks' and crystalline oxides' values were calculated beforehand in the DFT code, with the same PAW files. A threshold shift is the vacuum step of a blank, which is the same stack with a layer of HfO₂, less this stack's.", "check_against_measurements": "This method missed its check: for six elements, differences between mean shifts were 0.32 V off, where 0.25 was allowed and predicting no change gives 0.44. That supports a large change's direction, and not its size. The other quantities are unchecked. No measured shift was compared for Rb.", "limits": "There is no silicon channel, gate metal or fixed charge, and the layer was put at the interface by hand. The potentials have no explicit long-range electrostatics. PET-MAD's energies favour large dipoles more than r²SCAN's do, so it probably exaggerates differences between layers. The slab's free faces can set its gap. The melt's height is fixed by an assumed volume for each oxide, which the added thickness mostly repeats.", "note": "This is one small glass. Its step scatters from glass to glass by 0.6 to 1.2 V, depending on the layer, so only the mean of many is a prediction. A state's shares are as the DFT code divides it among the atoms, and another division would give other shares.", "zero_of_the_shifts": "The blank only adds HfO₂ to HfO₂, which should shift nothing, yet its vacuum step lies 0.26 ± 0.05 V from that of the stack with no layer, for an unknown cause. So the zero of these shifts is unsure by about that much, and those from the blank were mostly more negative than the measured ones.", "threshold_shift_of_all_cells_V": {"mean": -2.166, "standard_error": 0.126, "cells": 112, "mean_from_the_stack_with_no_layer": -1.906}, "r2SCAN": {"vacuum_step_hafnia_less_silica_eV": -0.745, "slab_gap_eV": 3.708, "highest_filled_state_shares": {"O": 0.92, "Si": 0.0, "Hf": 0.06, "Rb": 0.02}, "lowest_empty_state_shares": {"O": 0.42, "Si": 0.0, "Hf": 0.58, "Rb": 0.0}, "threshold_shift_V": -0.531, "largest_force_left_eV_per_angstrom": 0.308, "dopants": {"Rb": {"effective_coordination_number": 5.23, "oxygen_bond_angstrom": 2.908, "share_of_its_oxygens_on_Si": 0.63, "share_of_its_oxygens_on_Hf": 0.57}}, "Si_O_Si_bridges": 43, "oxygens_on_one_Si": 10, "O_O_bonds": 0}, "structure_from_the_learned_potentials": {"cell_angstrom": [10.5, 10.5, 30.0], "elements": "O O O O O O Si O Si Si Si O O O O O Si Si Si O O O O O O Si Si Si O O O Si O O O O Si O O O O Si O O O O Si Si O O Si Si O O Si O O O O O Si Si Si Si O O O Si O O O Si O O Hf O O Hf Hf Hf O O O Hf O O O O Hf O O O Hf O O Hf O O O O Hf O Hf O O Hf O O O O O O Hf Hf Hf O Hf Hf O O O Hf Hf O Hf O O O Hf O Hf O O O O O O O O Hf Hf O O Hf Rb Rb Rb O O Rb Rb Rb Rb O O Rb", "tags": "010001100100101110101101100111011110100001101111011100001100000110101010222211121121122122122121222111221222211122111111122211121211212121222211111111111111", "positions_angstrom": [[2.609, 7.785, 8.515], [3.822, 5.951, 11.294], [5.663, 5.964, 8.732], [4.306, 8.141, 6.567], [8.296, 1.01, 6.404], [6.439, 5.089, 11.894], [9.506, 2.561, 11.419], [8.242, 5.737, 7.727], [5.286, 4.387, 8.666], [8.922, 9.61, 16.769], [10.488, 8.053, 6.681], [6.395, 3.799, 7.657], [2.77, 2.477, 12.118], [2.153, 3.563, 5.947], [5.626, 3.591, 10.032], [1.021, 9.569, 9.981], [2.238, 5.557, 11.15], [8.825, 5.439, 6.241], [1.246, 8.01, 9.394], [3.838, 4.085, 8.004], [4.704, 0.975, 10.584], [4.84, 7.552, 15.801], [0.274, 1.742, 6.237], [7.91, 2.878, 11.572], [4.145, 0.456, 13.181], [6.728, 1.001, 6.734], [0.624, 3.317, 6.481], [5.246, 6.176, 12.105], [7.718, 7.182, 9.96], [9.777, 0.978, 10.98], [6.477, 1.127, 8.362], [5.742, 0.211, 9.551], [1.644, 4.882, 12.5], [8.244, 8.541, 12.285], [5.436, 2.678, 12.441], [6.797, 8.0, 7.751], [0.981, 3.345, 9.523], [1.538, 8.068, 6.163], [9.853, 0.628, 8.431], [2.889, 5.972, 6.492], [6.051, 10.086, 6.31], [5.073, 6.028, 15.254], [1.385, 1.752, 9.645], [4.785, 4.361, 5.587], [1.723, 3.074, 14.588], [2.072, 4.422, 10.012], [1.606, 3.274, 13.049], [0.277, 0.542, 9.749], [9.567, 6.902, 5.943], [10.061, 3.559, 10.284], [4.206, 1.616, 12.12], [7.25, 8.303, 11.099], [9.976, 4.324, 5.911], [4.895, 9.647, 8.632], [7.15, 6.618, 8.544], [6.222, 2.207, 5.75], [4.871, 6.117, 13.648], [1.439, 6.962, 10.656], [7.487, 4.775, 5.478], [0.604, 3.731, 8.036], [3.409, 4.463, 6.47], [5.507, 8.925, 7.313], [6.265, 3.812, 6.036], [6.398, 3.527, 11.464], [5.8, 7.636, 11.669], [0.049, 7.833, 8.333], [0.008, 2.762, 12.679], [2.859, 7.511, 6.932], [6.765, 9.762, 10.409], [9.984, 9.557, 6.332], [8.988, 9.678, 18.425], [9.77, 0.587, 6.824], [8.897, 3.591, 22.508], [1.904, 8.842, 22.515], [7.147, 10.256, 22.993], [3.647, 1.196, 24.522], [2.092, 0.911, 18.019], [2.999, 5.613, 17.502], [2.445, 7.862, 20.583], [5.399, 2.343, 24.096], [1.898, 6.362, 19.347], [7.251, 5.132, 20.93], [3.652, 8.887, 24.473], [0.475, 7.65, 17.997], [9.592, 6.246, 17.793], [1.9, 6.12, 22.705], [7.15, 6.447, 24.517], [6.562, 5.737, 15.85], [7.149, 5.006, 22.992], [1.9, 3.592, 22.511], [7.787, 8.476, 16.373], [5.402, 3.589, 22.509], [3.648, 10.255, 22.997], [4.376, 7.577, 20.393], [8.899, 8.84, 22.511], [6.323, 7.44, 17.272], [0.15, 6.446, 24.52], [5.397, 0.869, 22.708], [7.149, 1.197, 24.518], [8.673, 0.48, 16.01], [9.156, 2.894, 20.565], [2.247, 3.962, 18.244], [8.898, 2.344, 24.093], [3.65, 3.638, 24.467], [3.634, 4.991, 20.917], [1.901, 7.591, 24.097], [1.899, 0.87, 22.707], [0.148, 1.198, 24.52], [3.651, 6.445, 24.518], [3.449, 9.963, 20.856], [10.478, 4.742, 20.843], [3.184, 2.288, 20.455], [0.149, 10.257, 22.996], [3.649, 5.006, 22.991], [8.85, 5.805, 19.586], [3.982, 4.98, 15.842], [5.37, 2.412, 20.512], [1.93, 0.687, 19.843], [5.478, 3.872, 19.266], [0.541, 2.273, 20.088], [1.7, 8.974, 19.158], [5.4, 7.592, 24.093], [1.899, 2.343, 24.095], [0.148, 8.888, 24.471], [5.447, 5.73, 20.054], [7.114, 6.828, 19.101], [5.247, 0.854, 19.377], [8.899, 0.867, 22.705], [1.942, 3.935, 20.21], [5.397, 8.84, 22.509], [5.33, 9.493, 20.009], [7.158, 9.76, 20.848], [5.4, 6.118, 22.703], [0.114, 10.307, 20.894], [7.146, 8.889, 24.468], [1.768, 6.911, 16.712], [7.149, 3.64, 24.469], [4.76, 6.203, 18.204], [0.146, 3.639, 24.466], [0.149, 5.007, 22.993], [8.9, 7.592, 24.096], [8.9, 6.119, 22.706], [9.928, 7.507, 20.081], [9.049, 9.259, 20.335], [7.021, 2.978, 17.132], [9.265, 6.41, 14.869], [6.406, 9.693, 14.204], [5.458, 8.982, 18.139], [7.374, 2.073, 20.681], [3.011, 9.441, 16.413], [10.041, 10.24, 13.618], [3.46, 9.002, 11.497], [0.155, 2.495, 16.887], [10.376, 8.879, 16.457], [8.809, 3.876, 18.939], [3.658, 2.258, 16.151]]}, "structure_after_r2SCAN": {"cell_angstrom": [10.5, 10.5, 30.0], "elements": "O O O O O O Si O Si Si Si O O O O O Si Si Si O O O O O O Si Si Si O O O Si O O O O Si O O O O Si O O O O Si Si O O Si Si O O Si O O O O O Si Si Si Si O O O Si O O O Si O O Hf O O Hf Hf Hf O O O Hf O O O O Hf O O O Hf O O Hf O O O O Hf O Hf O O Hf O O O O O O Hf Hf Hf O Hf Hf O O O Hf Hf O Hf O O O Hf O Hf O O O O O O O O Hf Hf O O Hf Rb Rb Rb O O Rb Rb Rb Rb O O Rb", "tags": "010001100100101110101101100111011110100001101111011100001100000110101010222211121121122122122121222111221222211122111111122211121211212121222211111111111111", "positions_angstrom": [[2.609, 7.785, 8.515], [3.813, 5.913, 11.191], [5.663, 5.964, 8.732], [4.306, 8.141, 6.567], [8.296, 1.01, 6.404], [6.349, 5.113, 11.985], [9.502, 2.609, 11.432], [8.242, 5.737, 7.727], [5.286, 4.387, 8.666], [8.475, 10.619, 16.589], [10.488, 8.053, 6.681], [6.395, 3.799, 7.657], [2.765, 2.593, 11.935], [2.153, 3.563, 5.947], [5.635, 3.628, 10.046], [1.011, 9.591, 9.994], [2.222, 5.578, 11.109], [8.825, 5.439, 6.241], [1.255, 8.04, 9.396], [3.838, 4.085, 8.004], [4.696, 0.985, 10.552], [4.449, 8.408, 15.355], [0.274, 1.742, 6.237], [7.909, 2.948, 11.618], [3.942, 0.548, 13.124], [6.728, 1.001, 6.734], [0.624, 3.317, 6.481], [5.198, 6.269, 11.997], [7.751, 7.191, 9.944], [9.758, 1.017, 10.99], [6.477, 1.127, 8.362], [5.73, 0.207, 9.542], [1.659, 4.929, 12.485], [8.157, 8.558, 12.289], [5.431, 2.641, 12.422], [6.797, 8.0, 7.751], [0.959, 3.354, 9.522], [1.538, 8.068, 6.163], [9.853, 0.628, 8.431], [2.889, 5.972, 6.492], [6.051, 10.086, 6.31], [4.71, 6.808, 15.092], [1.363, 1.767, 9.646], [4.785, 4.361, 5.587], [1.909, 2.993, 14.489], [2.027, 4.461, 9.971], [1.662, 3.309, 12.983], [0.261, 0.559, 9.761], [9.567, 6.902, 5.943], [10.035, 3.579, 10.268], [4.138, 1.654, 12.027], [7.226, 8.333, 11.046], [9.976, 4.324, 5.911], [4.895, 9.647, 8.632], [7.15, 6.618, 8.544], [6.222, 2.207, 5.75], [4.731, 6.519, 13.5], [1.43, 6.994, 10.663], [7.487, 4.775, 5.478], [0.604, 3.731, 8.036], [3.409, 4.463, 6.47], [5.507, 8.925, 7.313], [6.265, 3.812, 6.036], [6.372, 3.562, 11.492], [5.73, 7.683, 11.432], [0.049, 7.833, 8.333], [0.046, 2.814, 12.663], [2.859, 7.511, 6.932], [6.814, 9.811, 10.371], [9.984, 9.557, 6.332], [8.327, 10.953, 18.195], [9.77, 0.587, 6.824], [8.446, 4.642, 22.258], [1.453, 9.893, 22.265], [6.696, 11.306, 22.743], [3.196, 2.247, 24.272], [1.646, 1.855, 17.823], [2.552, 6.616, 17.261], [2.059, 8.868, 20.394], [4.948, 3.394, 23.846], [1.482, 7.388, 19.107], [6.8, 6.188, 20.673], [3.202, 9.938, 24.223], [0.134, 8.586, 17.806], [9.279, 7.169, 17.527], [1.45, 7.171, 22.455], [6.699, 7.497, 24.267], [6.137, 6.629, 15.826], [6.698, 6.056, 22.742], [1.449, 4.643, 22.261], [7.375, 9.454, 16.19], [4.951, 4.64, 22.259], [3.198, 11.306, 22.747], [3.978, 8.613, 20.124], [8.448, 9.891, 22.261], [5.832, 8.455, 16.987], [-0.3, 7.497, 24.27], [4.947, 1.919, 22.458], [6.699, 2.248, 24.268], [8.34, 1.384, 15.641], [8.728, 3.917, 20.335], [1.779, 4.973, 18.013], [8.447, 3.394, 23.843], [3.2, 4.689, 24.217], [3.187, 6.039, 20.666], [1.45, 8.642, 23.847], [1.449, 1.921, 22.457], [-0.302, 2.249, 24.27], [3.2, 7.495, 24.268], [3.027, 10.988, 20.609], [10.017, 5.795, 20.578], [2.743, 3.308, 20.219], [-0.302, 11.308, 22.746], [3.199, 6.056, 22.741], [8.392, 6.795, 19.258], [3.505, 5.883, 15.654], [4.916, 3.461, 20.304], [1.464, 1.679, 19.642], [5.015, 4.882, 19.013], [0.117, 3.308, 19.866], [1.234, 9.965, 19.023], [4.949, 8.643, 23.843], [1.448, 3.394, 23.845], [-0.302, 9.939, 24.221], [5.011, 6.743, 19.773], [6.662, 7.806, 18.756], [4.825, 1.908, 19.135], [8.448, 1.918, 22.455], [1.492, 4.947, 19.976], [4.947, 9.891, 22.258], [4.882, 10.528, 19.722], [6.686, 10.776, 20.601], [4.949, 7.168, 22.453], [-0.372, 11.37, 20.641], [6.696, 9.94, 24.218], [1.399, 7.949, 16.423], [6.698, 4.69, 24.219], [4.274, 7.262, 17.943], [-0.304, 4.69, 24.216], [-0.302, 6.058, 22.743], [8.449, 8.643, 23.846], [8.449, 7.17, 22.456], [9.377, 8.581, 19.716], [8.568, 10.334, 20.064], [6.838, 3.128, 17.285], [8.626, 7.093, 14.719], [6.569, 10.55, 13.693], [4.959, 10.02, 17.832], [6.928, 3.112, 20.453], [2.709, 10.563, 15.927], [10.116, 10.547, 13.715], [3.159, 8.755, 12.352], [-0.109, 3.357, 16.466], [9.947, 9.91, 16.435], [8.348, 4.847, 18.697], [3.583, 3.265, 16.622]]}, "run_times": ["melt and quench of 2 cells with the learned potential PET-MAD, 64 runs (156 atoms): 2,021 to 5,232 s each on 4 vCPUs (AMD EPYC, Intel Xeon).", "r²SCAN relaxation, 121 runs (156 atoms): 140 to 1,164 s each on 16 vCPUs (AMD EPYC, Intel Xeon).", "HSE06 single point, 4 runs (156 atoms): 389 to 1,005 s each on 16 vCPUs (AMD EPYC, Intel Xeon)."]}